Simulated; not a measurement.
{"formula": "EuCuIn4", "space_group": "Cmcm", "property": "relaxed structure and formation energy", "method": {"name": "r²SCAN", "program": "dft", "known_error": "On alloys and other crystals with few anions or none in our tests, it missed measured formation enthalpies by 0.05 eV per atom and volumes by 1.5% on average. Its competing phases and elements may have used one too. Put on one zero, their energies agreed within 0.13 meV per atom in nine of ten, but about one magnetic run in fifty ended in another state."}, "notes": ["The hull is built from a list of measured and predicted phases of these elements, in the same method. Most of those were relaxed by a learned potential and then loosely by DFT, which in a few left the potential's cell as it was.", "In our tests the cohesive energies of 22 transition metals missed by 0.4 eV per atom on average, and a compound carries its elements' errors in proportion.", "The states at the Fermi level are averaged over about 0.1 eV.", "A label such as In1 counts that element's sites, in the structure's order.", "The formation energy is relative to distorted bcc Eu (antiferromagnetic in r²SCAN), fcc Cu and tetragonal In.", "Our list of phases has no other structure of this formula, so none was compared.", "r²SCAN puts Eu's filled 4f levels too high, which narrows the gap of a compound of divalent Eu or closes it, and its volume can be 5% too small.", "r²SCAN can choose the wrong magnetic order in a metal."], "values": {"formation_energy_eV_per_atom": -0.372, "energy_above_hull_meV_per_atom": 0, "cohesive_energy_eV_per_atom": 2.98, "band_gap_eV": 0.0, "states_at_fermi_level_per_eV_per_atom": 0.34, "unenhanced_sommerfeld_coefficient_mJ_per_K2_per_mol_of_atoms": 0.81, "density_g_per_cm3": 7.96, "volume_Å3_per_atom": 23.47, "magnetic_order": "antiferromagnetic", "kind_of_order_is_decided_in_this_method": true, "net_moment_μB_per_formula_unit": 0.0, "dimensions_of_bonding": 3, "is_polar": false, "nearest_neighbours_Å": {"Cu–In": 2.63, "In–In": 2.96, "Eu–In": 3.25}, "neighbours": {"Eu": "13 In at 3.25 to 3.77 Å and 2 Cu at 3.45 Å", "Cu": "7 In (1 at 2.63, 2 at 2.65 and 4 at 2.78 Å) and 2 Eu at 3.45 Å", "In1": "8 In (4 at 3.15, 2 at 3.18 and 2 at 3.68 Å) and 4 Eu at 3.54 Å [distorted cuboctahedron]", "In2": "1 Cu at 2.63 Å, 8 In (4 at 3.15 and 4 at 3.32 Å) and 3 Eu (1 at 3.25 and 2 at 3.77 Å) [distorted cuboctahedron]", "In3": "3 Cu (1 at 2.65 and 2 at 2.78 Å), 6 In at 2.96 to 3.32 Å and 3 Eu (2 at 3.35 and 1 at 3.63 Å)"}, "lowest_mixture_of_other_formulas": [{"formula": "CuIn2", "space_group": "Fm-3m", "share_of_atoms": 0.5, "formation_energy_eV_per_atom": -0.078, "structure_is_by_analogy": true}, {"formula": "EuIn2", "space_group": "P6_3/mmc", "share_of_atoms": 0.5, "formation_energy_eV_per_atom": -0.647, "structure_is_from": "the Materials Project"}], "energy_above_that_mixture_meV_per_atom": -9}, "measured": ["Measured at an unlisted temperature: a = 4.493 Å, b = 16.935 Å and c = 7.373 Å (Kristallografiya 38, 271, 1993; COD 1528113). The relaxed volume is 0.4% larger. In the measured cell, the relaxed fractional coordinates put every atom within 0.18 Å of its measured place. One In atom's nearest Cu in the measured crystal lies at 2.88 Å, and in the relaxed one those two lie 2.63 Å apart. One Eu atom's 2 nearest Cu in the measured crystal lie at a mean of 3.32 Å, and in the relaxed one the same atoms lie at a mean of 3.45 Å. Either the calculation or the measurement may be at fault, since published coordinates are often much less sure than the cell.", "Measured: volume 23.38 Å³/atom (diffraction)."], "structure": {"cell": {"a": 4.501, "b": 16.994, "c": 7.363}, "sites": [["Eu", "4c", 0, 0.3807, 0.25], ["Cu", "4c", 0, 0.7268, 0.25], ["In", "4a", 0, 0, 0], ["In", "4c", 0, 0.5721, 0.25], ["In", "8f", 0, 0.186, 0.0488]], "relaxed_in": "r²SCAN", "before_relaxation": {"source": "a measured one from the Crystallography Open Database", "space_group": "Cmcm", "cell": {"a": 4.493, "b": 16.935, "c": 7.373}, "sites": [["Eu", "4c", 0, 0.381, 0.25], ["Cu", "4c", 0, 0.737, 0.25], ["In", "4a", 0, 0, 0], ["In", "4c", 0, 0.567, 0.25], ["In", "8f", 0, 0.189, 0.055]]}}, "notes_on_the_results": {"notes": ["DFT reaches this structure both by itself and after a learned potential has taken the relaxation's first steps. No distortion of lower symmetry was looked for, except any that an order of spins or orbitals brings, so the crystal may be unstable against one.", "The relaxed crystal is itself among the listed phases, one from the Materials Project, and the Materials Project or the COD lists a sample in its space group."]}, "run_times": {"relaxation_and_ground_state": ["r²SCAN single point, 2 runs (12 atoms, 45 k-points, spin-polarised): 18 to 19 s each on 4 vCPUs (AMD EPYC).", "r²SCAN single point, 13 runs (spin-polarised): from 11 s (12 atoms, 162 k-points, light settings) to 2.3 min (24 atoms, 192 k-points) on 16 vCPUs (AMD EPYC), summing to 7.3 min.", "r²SCAN relaxation, 3 runs (12 atoms, spin-polarised): from 16 s (48 k-points, 5 steps) to 32 s (360 k-points, 3 steps) on 16 vCPUs (AMD EPYC), summing to 75 s.", "r²SCAN single point with band energies (24 atoms, 192 k-points, bands at 230 k-points, spin-polarised): 4.1 min on 16 vCPUs (AMD EPYC).", "Together these used 3.4 vCPU-hours."]}}